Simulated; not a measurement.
{"material": "A free film of polar orthorhombic (Pca2₁) Hf0.5Zr0.5O2 with (101) faces, 8 layers of cations thick, at -1.5% biaxial strain, bare", "series": ["A free film of polar orthorhombic (Pca2₁) Hf0.5Zr0.5O2 with (101) faces, 8 layers of cations thick, bare. What changes is the strain.", "A free film of a compound in the phase polar orthorhombic (Pca2₁) with (101) faces, 8 layers of cations thick, at -1.5% biaxial strain, bare. What changes is the compound.", "A free film of Hf0.5Zr0.5O2 with faces that come from the fluorite cube's {110}, 8 layers of cations thick, at -1.5% biaxial strain, bare. What changes is the phase and its face.", "A free film of polar orthorhombic (Pca2₁) Hf0.5Zr0.5O2 with (101) faces, 8 layers of cations thick, at -1.5% biaxial strain. What changes is what cancels the polarisation's bound charge."], "method": "Plane-wave PAW DFT in VASP 6.6.1, with static nuclei and a 600 eV cutoff, on a neutral periodic film of Zr8Hf8O32 with 14 Å of vacuum and a dipole correction. It was cut from the crystal's r²SCAN+rVV10 structure (indexed on a cell of 5.248, 5.039 and 5.061 Å at 90.0°, 90.2° and 90.0°), with a face of 4.963 × 7.195 Å at 90.0°. Hf and Zr fill alternate planes, which cross the film. Energies are on a 2×1 k-mesh that is shifted off Γ. Levels are on a 2×2 one with Γ, which can miss a band's edge, and so are HSE06's energies, as differences from r²SCAN+rVV10's. One-shot HSE06 is HSE06's energy and levels on r²SCAN+rVV10's orbitals, without self-consistency. There is no vibrational energy, substrate or electrode. The learned potential PET-MAD, with an electrostatic term of ours, relaxed 464 arrangements of a face on 1 cut between the layers of cations, with the inside held, and then 36 whole films. It also relaxed 26 starts made from the forms that like films take at another thickness or strain, in a smaller cell or in a like compound, or from its own with Hf and Zr exchanged. This film comes from such a start. With steps from PET-MAD, r²SCAN+rVV10 relaxed 9 structures, and this is the lowest that keeps the phase. The others ended -0.23, -0.24, -0.24, -0.24, -0.24, -0.24, -0.26 and -0.73 eV from it. One that only DFT keeps may have little or no barrier against leaving its phase. No larger cell was searched, and no other phase unless this film or a like one fell into it. Every atom was free, with no symmetry. The other functionals' values are single points on that structure and on its crystal's. By our own marks, a film keeps its phase if at most a twentieth of its middle layers' bonds break, as few are new, and as vectors they lie within 0.35 Å of the crystal's on average. A bond that moves by over 1.2 Å counts as broken.", "known_errors": ["r²SCAN+rVV10's bare surface energies, as means over Wulff shapes, against 17 measured on oxides, nearly all by calorimetry on powders: 28% off on average (our mark is 25%), and 7 are too large in size; the changes between them are 79% off (mark 50%), and 37 of 49 go the right way. This missed our marks. The measurements disagree too: monoclinic ZrO2 has 3.45 J/m² by its heat of solution (Radha et al., 2009), and 1.93 by that of adsorbing water (Drazin and Castro, 2015).", "r²SCAN+rVV10's shifts of the outer atoms, against 18 from diffraction on TiO2, Al2O3, MgO and ZnO: 64% off on average (our mark is 40%), and 12 are too large in size; 16 of 18 have the right sign. This missed our marks.", "The crystals' ionisation energies in HSE06, one-shot or self-consistent, against 9 from photoemission on oxides and GaN: 7% off on average (our mark is 10%), and 3 are too large in size; the changes between them are 71% off (mark 50%), and 24 of 27 go the right way. This missed our marks.", "A search with twice the effort, from another seed, found a lower form, by over 0.02 J/m², in 0 of 40 bare films that keep their phase. The largest gain was 0.00 J/m², or 0% of their mean surface energy.", "The records give the forms so found, but a film with no such start may have missed as much.", "In PBEsol, Quantum ESPRESSO's energies for each area differ from VASP's by 1.1% on average, in 82 of our bare films.", "On average over the 306 of our bare Hf0.5Zr0.5O2 films that had both, one-shot HSE06 differs from self-consistent HSE06 by 0.2% in the energy for each area, +0.05 eV (+0.6%) in the ionisation energy and +0.13 eV (+2.4%) in the gap."], "doubts": ["Some of these results are doubtful; see the notes after them."], "thickness_at_the_crystal's_density_nm": 1.47, "r²SCAN+rVV10_phase": "Of the 81 bonds that its middle has as cut, it has broken 1, and it has made 1 new. As vectors they lie 0.23 Å from the crystal's. The coordination there is 6.6. So it keeps its phase. It is only metastable, as another film that was found lies 0.73 eV a cell (46 meV per cation) lower in r²SCAN+rVV10, at the same lattice. Of the 81 bonds that that one's middle has as cut, it has broken 19, and it has made 9 new. As vectors they lie 0.78 Å from the crystal's. The coordination there is 6.9. So it has left its phase, as it was cut. Of the compound's crystals that we calculated, each turned and strained to fit, the nearest to its middle is polar orthorhombic (Pca2₁), with the atoms a root-mean-square 0.08 Å off, and the next is monoclinic (P2₁/c), at 0.42 Å. So it may be the same phase turned or shifted.", "energies": {"about": "The film's energy over that of its crystal under the same strain, for the area of its two faces, so it's their mean.", "excess_energy_J_per_m2": {"r²SCAN+rVV10": 2.263, "r²SCAN": 1.996, "PBEsol": 1.89, "LDA": 2.158, "one-shot HSE06": 1.863, "HSE06": 1.857, "spread_as_percent_of_the_main_value": 18}, "the_compound's_usual_phase": "monoclinic (P2₁/c)", "the_film's_energy_over_that_phase's_crystal_meV_per_cation": {"r²SCAN+rVV10": 688.3, "r²SCAN": 635.4, "PBEsol": 597.1, "LDA": 642.6, "one-shot HSE06": 603.9, "HSE06": 602.6}, "its_own_crystal's_part_of_that_meV_per_cation": {"r²SCAN+rVV10": 57.9, "r²SCAN": 79.5, "PBEsol": 70.5, "LDA": 41.4, "one-shot HSE06": 84.8, "HSE06": 85.2}}, "r²SCAN+rVV10_stress": {"about": "The film's stress beyond its crystal's, as the mean of its two faces. It's positive where a face would shrink, and x is along the cell's first axis.", "excess_stress_N_per_m": {"xx": -1.44, "yy": 4.68, "xy": 0.08}, "the_crystal's_own_GPa": {"xx": -6.52, "yy": -5.91, "xy": 0.06}}, "r²SCAN+rVV10_polarisation": {"the_crystal's_bound_charge_by_formal_charges": "0.91 e on each face of the cell (41 μC/cm²), positive on the bottom", "cations'_mean_shift_against_the_anions_along_x_y_and_the_normal_A": {"in_the_crystal": [0.0, -0.215, -0.21], "in_the_film's_middle": [0.009, -0.202, -0.074]}, "about_that_shift": "The film's is the crystal's, plus the mean change in each middle cation's offset from the centre of the 8 anions that are its nearest in the unstrained crystal.", "that_shift_in_the_middle_along_the_crystal's_as_percent_of_it": 65}, "levels_eV": {"the_top's_vacuum_over_the_bottom's": {"r²SCAN+rVV10": 2.58, "r²SCAN": 2.58, "PBEsol": 2.35, "LDA": 2.36, "HSE06": 2.76}, "about_the_edges": "Against the vacuum beside each face. The film's own edges are its last filled and first empty levels, wherever in the film they lie. The crystal's edges are those of the bulk, placed by the mean potential at the middle layers' cations, so they leave out surface states and confinement.", "the_film's_own_edges": {"r²SCAN+rVV10": {"top": {"ionisation_energy": 6.76, "electron_affinity": 4.21}, "bottom": {"ionisation_energy": 4.18, "electron_affinity": 1.63}, "gap": 2.55}, "one-shot HSE06": {"top": {"ionisation_energy": 7.53, "electron_affinity": 3.87}, "bottom": {"ionisation_energy": 4.95, "electron_affinity": 1.29}, "gap": 3.66}, "HSE06": {"top": {"ionisation_energy": 7.49, "electron_affinity": 4.1}, "bottom": {"ionisation_energy": 4.73, "electron_affinity": 1.34}, "gap": 3.39}}, "the_crystal's_edges": {"r²SCAN+rVV10": {"top": {"ionisation_energy": 7.98, "electron_affinity": 3.43}, "bottom": {"ionisation_energy": 5.4, "electron_affinity": 0.86}, "gap": 4.55}, "one-shot HSE06": {"top": {"ionisation_energy": 8.74, "electron_affinity": 2.97}, "bottom": {"ionisation_energy": 6.16, "electron_affinity": 0.39}, "gap": 5.77}, "HSE06": {"top": {"ionisation_energy": 8.78, "electron_affinity": 3.09}, "bottom": {"ionisation_energy": 6.02, "electron_affinity": 0.34}, "gap": 5.68}}}, "r²SCAN+rVV10_structure": {"about": "Coordinations are Hoppe's effective ones, with their weighted bond lengths. An anion's charge is Bader's, with its hydrogens'. A face's anions are those down to 1.2 Å under its outer layer of cations.", "space_group_within_0.05_A": "P1", "its_cut_leaves_two_like_faces": false, "the_crystal": {"coordination": 6.8, "bond_A": 2.129, "bader_charge_e": 2.67, "anions": ["4 O on 3 cations at 2.10 Å, -1.33 e", "4 O on 4 cations at 2.17 Å, -1.34 e"]}, "layers_of_cations_from_the_top": {"coordination": [4.9, 6.1, 6.4, 6.6, 6.7, 6.6, 6.6, 4.6], "bond_A": [2.065, 2.102, 2.119, 2.118, 2.128, 2.112, 2.139, 2.033], "bader_charge_e": [2.59, 2.65, 2.67, 2.67, 2.66, 2.65, 2.64, 2.57]}, "spacings_between_them_A": [1.667, 1.944, 1.898, 1.9, 1.782, 1.77, 1.843], "their_changes_from_the_crystal's_percent": [-9.6, 5.5, 3.0, 3.1, -3.3, -3.9, 0.0], "each_face's_anions_and_any_foreign_ones_inside": {"top": ["2 O on 2 cations at 1.98 Å, -1.24 e", "3 O on 3 cations at 2.12 Å, -1.31 e"], "bottom": ["1 O on 2 cations at 2.03 Å, -1.32 e", "3 O on 3 cations at 2.15 Å, -1.31 e"]}, "cell_A": [[4.963, 0.0, 0.0], [0.0, 7.195, 0.0], [0.0, 0.0, 28.6]], "fractional_positions": {"O": "0.8583 0.9727 0.7558; 0.5350 0.4538 0.7300; 0.0327 0.5848 0.7244; 0.4331 0.9930 0.7141; 0.0308 0.2176 0.6823; 0.9138 0.8450 0.6582; 0.4492 0.7137 0.6581; 0.5158 0.2515 0.6534; 0.9584 0.4864 0.6195; 0.5352 0.9812 0.5934; 0.0606 0.1000 0.5877; 0.4928 0.5096 0.5844; 0.0666 0.7480 0.5558; 0.4683 0.2391 0.5284; 0.9416 0.3595 0.5220; 0.5426 0.7708 0.5213; 0.9419 0.0039 0.4854; 0.5359 0.5044 0.4631; 0.0755 0.6379 0.4617; 0.4494 0.0188 0.4583; 0.0138 0.2669 0.4150; 0.5079 0.2736 0.3992; 0.4415 0.7638 0.3929; 0.9036 0.9026 0.3904; 0.8971 0.5579 0.3735; 0.4153 0.5062 0.3330; 0.0988 0.1545 0.3286; 0.5621 0.0305 0.3285; 0.8617 0.4769 0.2882; 0.0235 0.8221 0.2874; 0.4931 0.7689 0.2637; 0.3218 0.2747 0.2442", "Hf": "0.7048 0.1985 0.7215; 0.2431 0.4722 0.6746; 0.7394 0.7267 0.5992; 0.2649 0.9850 0.5318; 0.7247 0.2398 0.4692; 0.2593 0.5091 0.4065; 0.7214 0.7489 0.3302; 0.2961 0.0247 0.2762", "Zr": "0.7219 0.7532 0.7213; 0.2607 0.9949 0.6516; 0.7338 0.2653 0.5911; 0.2716 0.5237 0.5258; 0.7258 0.7791 0.4554; 0.2584 0.0291 0.3936; 0.7776 0.3037 0.3460; 0.2445 0.5314 0.2712"}}, "notes_on_the_results": {"doubts": ["By formal charges, the crystal's polarisation and any moved ions leave over 11 μC/cm² on each face. So its energy and stress include those of the field and the changed polarisation throughout it, and aren't its faces' own.", "Any faces with which it leaves its phase are passed over, so its faces needn't be those that it has at other thicknesses.", "No barrier towards the lower film was calculated, so this one may only rest on a shoulder on the way there."]}, "run_times": ["a crystal's r²SCAN+rVV10 relaxation in VASP, with steps from PET-MAD, 5 runs (12 to 24 atoms): 246 to 776 s each on 16 vCPUs (AMD EPYC, Intel Xeon).", "a crystal's r²SCAN+rVV10 relaxation in VASP, with steps from PET-MAD (12 atoms): 582 s on 8 vCPUs (AMD EPYC).", "a search of the faces with the learned potential PET-MAD, 2 runs (48 atoms): 307 s each on 16 vCPUs (AMD EPYC, Intel Xeon).", "a film's r²SCAN+rVV10 relaxation in VASP, with steps from PET-MAD, 11 runs (48 atoms): 436 to 2,226 s each on 16 vCPUs (AMD EPYC, Intel Xeon).", "relaxations with the learned potential PET-MAD, 4 runs (48 atoms): 69 to 145 s each on 8 vCPUs (AMD EPYC, Intel Xeon).", "a film's single points in VASP, in r²SCAN+rVV10, r²SCAN, PBEsol and the LDA, with Bader's charges by critic2 (48 atoms): 599 s on 16 vCPUs (AMD EPYC).", "a film's one-shot HSE06 single point in VASP, after one in r²SCAN+rVV10 (48 atoms): 646 s on 16 vCPUs (AMD EPYC).", "a film's HSE06 single point in VASP, after one in r²SCAN+rVV10 (48 atoms): 7,075 s on 32 vCPUs (Intel Xeon).", "a crystal's single points in VASP, in r²SCAN+rVV10, r²SCAN, PBEsol and the LDA, with Bader's charges by critic2, 2 runs (12 atoms): 143 to 184 s each on 8 vCPUs (AMD EPYC, Intel Xeon).", "a crystal's one-shot HSE06 single point in VASP, after one in r²SCAN+rVV10, 4 runs (12 atoms): 174 to 288 s each on 8 vCPUs (AMD EPYC).", "a crystal's HSE06 single point in VASP, after one in r²SCAN+rVV10, 4 runs (12 atoms): 929 to 1,161 s each on 32 vCPUs (AMD EPYC).", "a crystal's single points in VASP, in r²SCAN+rVV10, r²SCAN, PBEsol and the LDA, with Bader's charges by critic2, 2 runs (12 atoms): 169 to 322 s each on 16 vCPUs (AMD EPYC)."]}